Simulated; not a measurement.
{"formula": "V4RuIr3", "space_group": "Pmc2_1", "property": "relaxed structure and formation energy", "method": {"name": "r²SCAN", "program": "dft", "known_error": "On magnetic metals in our tests, it missed measured formation enthalpies by 0.08 eV per atom and volumes by 2% on average. Its competing phases and elements may have used any of our builds. Put on one zero, their energies agreed within 0.13 meV per atom in nine of ten, but about one magnetic run in fifty ended in another state."}, "notes": ["A learned potential took the relaxation's first steps, and DFT finished it. No distortion of lower symmetry was looked for, except any that an order of spins or orbitals brings, so the crystal may be unstable against one.", "The values with spin–orbit coupling rest on a further run, with no atom moved and the spins started along c. All the others leave it out.", "The hull is built from a list of measured and predicted phases of these elements, in the same method. Most of those were relaxed by a learned potential and then loosely by DFT, which in a few left the potential's cell as it was.", "In our tests the cohesive energies of 22 transition metals missed by 0.4 eV per atom on average, and a compound carries its elements' errors in proportion.", "The states at the Fermi level are averaged over about 0.1 eV.", "A label such as V1 counts that element's sites, in the structure's order.", "The formation energy is relative to bcc V, hcp Ru and fcc Ir.", "Our list of phases has no other structure of this formula, so none was compared.", "r²SCAN can give a metal moments that are too large, or that the real one lacks, and can choose the wrong order."], "caution": "Some of these results are doubtful; see the notes after them.", "structure": {"cell": {"a": 5.625, "b": 4.432, "c": 8.734}, "sites": [["V", "4c", 0.2473, 0.0695, 0], ["V", "4c", 0.2475, 0.4352, 0.2121], ["Ru", "2a", 0, 0.0681, 0.7463], ["Ir", "2a", 0, 0.4262, 0.4645], ["Ir", "2b", 0.5, 0.0705, 0.7466], ["Ir", "2b", 0.5, 0.4246, 0.4641]], "relaxed_in": "r²SCAN", "before_relaxation": {"source": "a calculated one from the Alexandria database", "space_group": "Pmma", "cell": {"a": 8.682, "b": 5.564, "c": 4.599}, "sites": [["V", "4g", 0, 0.2506, 0], ["V", "4k", 0.25, 0.2479, 0.3706], ["Ru", "2c", 0, 0, 0.5], ["Ir", "2d", 0, 0.5, 0.5], ["Ir", "2e", 0.25, 0, 0.8794], ["Ir", "2f", 0.25, 0.5, 0.8747]]}}, "values": {"formation_energy_eV_per_atom": -0.541, "energy_above_hull_meV_per_atom": 0, "cohesive_energy_eV_per_atom": 6.34, "band_gap_eV": 0.0, "states_at_fermi_level_per_eV_per_atom": 0.36, "unenhanced_sommerfeld_coefficient_mJ_per_K2_per_mol_of_atoms": 0.85, "density_g_per_cm3": 13.44, "volume_Å3_per_atom": 13.61, "magnetic_order": "antiferromagnetic", "kind_of_order_is_decided_in_this_method": true, "net_moment_μB_per_formula_unit": 0.0, "formation_energy_with_spin_orbit_eV_per_atom": -0.54, "band_gap_with_spin_orbit_eV": 0.0, "states_at_fermi_level_with_spin_orbit_per_eV_per_atom": 0.37, "dimensions_of_bonding": 3, "is_polar": true, "nearest_neighbours_Å": {"V–V": 2.46, "V–Ir": 2.61, "V–Ru": 2.62}, "neighbours": {"V1": "6 V (1 at 2.46, 2 at 2.78 to 2.84 and 3 at 3.34 to 3.37 Å), 2 Ru at 2.62 and 2.63 Å and 6 Ir at 2.62 to 2.67 Å", "V2": "6 V (1 at 2.46, 2 at 2.78 to 2.84 and 3 at 3.34 to 3.37 Å), 6 Ir at 2.61 to 2.67 Å and 2 Ru at 2.62 and 2.65 Å", "Ru": "8 V (4 at 2.62, 2 at 2.63 and 2 at 2.65 Å) and 5 Ir at 2.81 to 2.94 Å", "Ir1": "8 V at 2.61 to 2.65 Å, 2 Ir at 2.81 Å and 3 Ru (1 at 2.90, 1 at 2.93 and 1 at 2.94 Å)", "Ir2": "8 V (4 at 2.63, 2 at 2.65 and 2 at 2.67 Å), 2 Ru at 2.81 Å and 3 Ir (1 at 2.90, 1 at 2.92 and 1 at 2.94 Å)", "Ir3": "8 V at 2.62 to 2.67 Å and 5 Ir at 2.81 to 2.94 Å"}, "lowest_mixture_of_other_formulas": [{"formula": "VIr", "space_group": "Cmmm", "share_of_atoms": 0.7, "formation_energy_eV_per_atom": -0.605, "structure_is_from": "the Materials Project"}, {"formula": "V3Ru5", "space_group": "Pbam", "share_of_atoms": 0.2, "formation_energy_eV_per_atom": -0.29, "structure_is_by_analogy": true}, {"formula": "V3Ir", "space_group": "Pm-3n", "share_of_atoms": 0.1, "formation_energy_eV_per_atom": -0.563, "structure_is_from": "the Materials Project"}], "energy_above_that_mixture_meV_per_atom": -3}, "notes_on_the_results": {"notes": ["The crystal's relaxation began in space group Pmma with 16 atoms in the primitive cell, and didn't keep that symmetry.", "The pattern of the opposed spins is in doubt, since the order that was lowest in rougher runs seems to lack a change of structure by which the ground state gained."]}, "run_times": {"relaxation_and_ground_state": ["The learned potential PET-OMat, first guess at the structure, which DFT may not use (16 atoms): 11 s on 4 vCPUs (AMD EPYC).", "r²SCAN single point, 2 runs (16 atoms): 29 s (48 k-points, spin-polarised) and 79 s (210 k-points, light settings) on 4 vCPUs (Intel Xeon).", "r²SCAN single point, 78 runs (spin-polarised): from 15 s (16 atoms, 240 k-points, light settings) to 4.1 min (32 atoms, 112 k-points, light settings) on 16 vCPUs, summing to 97 min.", "r²SCAN relaxation, 16 runs (spin-polarised): from 36 s (16 atoms, 180 k-points, 6 steps) to 6.4 min (32 atoms, 96 k-points, 9 steps) on 16 vCPUs (Intel Xeon), summing to 48 min.", "r²SCAN single point, 7 runs (spin-polarised, light settings): from 1.8 min (32 atoms, 120 k-points) to 5.7 min (16 atoms, 210 k-points) on 16 vCPUs (Intel Xeon), summing to 27 min.", "r²SCAN single point with band energies (32 atoms, 192 k-points, bands at 120 k-points, spin-polarised): 3.1 min on 16 vCPUs (Intel Xeon).", "r²SCAN single point with density of states (32 atoms, 54 k-points, 432-point k-mesh for the density of states, spin-polarised): 1.8 min on 16 vCPUs (Intel Xeon).", "r²SCAN+SOC single point with density of states (32 atoms, 54 k-points, 432-point k-mesh for the density of states): 6.3 min on 16 vCPUs (Intel Xeon).", "Together these used 49 vCPU-hours."]}}